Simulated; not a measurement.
{"material": "amorphous Zn₅₂Ga₂₉W₁₉ oxide", "family": "amorphous oxide semiconductors", "design": {"base": "Zn", "second": "W", "second_percent": 19, "third": "Ga", "third_percent": 29, "fourth": null, "fourth_percent": 0}, "nominal_atomic_percent": {"Ga": 11.49, "O": 60.4, "W": 7.52, "Zn": 20.59}, "method": "One cell of this glass, which learned potentials quenched from the melt and DFT then relaxed. One cell's values scatter about the glass's. Springs kept the hot anions from pairing. So fast a quench leaves more disorder than a real glass has, and the composition may really crystallise or unmix. VASP then calculated the cells in r²SCAN+rVV10 at one k-point, without spin. A cell counts as relaxed if no force is over 0.15 eV/Å. A learned potential proposes how the ions follow a strain or a field, and directions in which it slides are pinned. That can leave one cell's modulus a fifth too high. The moduli are Voigt's averages, an upper bound. Neighbours are counted within 1.32 times the cation's usual distance to its three nearest anions, and their means are over the cations. The mean bond length averages each kind of bond's median. The formation energy is from the elements' crystals and molecules, whose runs had their own cutoff and k-meshes, with no correction. The electrons' responses are plain r²SCAN's. ε∞ is from our DFT code, by perturbation theory on a 3×3×3 mesh, with the cells as VASP had relaxed them. The ions' part of κ is VASP's, with Born charges from a finite field at one k-point. The spectrum is VASP's, of independent electrons on a 3×3×3 mesh, with the empty bands raised by HSE06's shift. Tauc's line is fitted where α is 30,000 to 200,000 per cm, and no gap is given where it ends well below the cells' lowest transitions. The index is at 633 nm, from our DFT code's ε∞, with that spectrum's dispersion.", "check_against_measurements": {"summary": "Against measurements on dense films and bulk glasses of oxides and oxynitrides, this method's mean error, and its root-mean-square error in a change, were: density 1% low and 5% (45 cases); Young's modulus 18% low and 21% (29 cases); index 1% high and 3% (34 cases); dielectric constant κ 3% low and 37% (76 cases); Tauc gap 13% low and 23% (31 cases, and 1 with no value). Over amorphous materials of all sorts, they were 1% high and 2% for 50 bond lengths, and 1% high and 13% for 53 coordination numbers. No formation energy or thermal conductivity was compared. Those cases had ε∞ from VASP's finite field at one k-point, so the index and κ with our DFT code's ε∞ haven't been compared with measurements.", "properties": {"density": {"bar": "met", "least_change_taken_as_resolved": "12%"}, "Young's modulus": {"bar": "missed, with an error in a change of 21% (23% among films), against a bar of 11% and 64% for predicting no change", "least_change_taken_as_resolved": "26%"}, "refractive index": {"bar": "missed, with an error in a change of 4.1% among films, against a bar of 3.5% and 19% for predicting no change", "least_change_taken_as_resolved": "7%"}, "dielectric constant κ": {"bar": "missed, with an error in a change of 37% (45% among films), against a bar of 15% and 90% for predicting no change", "least_change_taken_as_resolved": "57%"}, "mean bond length": {"bar": "missed, with an error in a change of 2.7% among films, against a bar of 2% and 22% for predicting no change", "least_change_taken_as_resolved": "4%"}, "mean coordination number": {"bar": "missed, with an error in a change of 13% (15% among films), against a bar of 10% and 69% for predicting no change", "least_change_taken_as_resolved": "17%"}}}, "atoms_in_the_cell": {"Ga": 12, "O": 60, "W": 7, "Zn": 21}, "density_g_per_cm3": 5.73, "youngs_modulus_gpa": 66.354, "mean_coordination": 4.425, "mean_bond_length_angstrom": 1.918, "formation_energy_ev_per_atom": -1.88, "static_dielectric_constant": 11.972, "refractive_index": 1.979, "bulk_modulus_gpa": 70.336, "shear_modulus_gpa": 24.708, "electronic_dielectric_constant": 3.763, "hse06_gap_between_levels_at_gamma_ev": 3.932, "failures": [], "structure_from_the_learned_potential": {"cubic_cell_side_angstrom": 11.027, "positions_angstrom": {"Ga": [[4.112, 9.859, 5.14], [4.605, 3.958, 2.845], [5.683, 5.407, 0.258], [10.152, 7.973, 2.34], [5.615, 4.312, 7.881], [2.416, 5.201, 7.202], [4.488, 7.409, 2.29], [0.491, 6.988, 8.692], [9.568, 8.89, 7.138], [3.071, 5.8, 4.43], [7.453, 7.996, 1.263], [9.899, 2.627, 0.222]], "O": [[8.049, 6.036, 9.292], [8.872, 9.111, 8.86], [5.503, 4.555, 9.672], [9.537, 4.885, 5.867], [8.414, 2.046, 10.353], [2.763, 1.212, 6.284], [3.019, 4.069, 3.825], [5.123, 0.278, 4.89], [7.221, 6.014, 1.132], [1.326, 0.339, 8.533], [0.3, 9.475, 6.823], [10.196, 7.084, 7.307], [6.13, 8.249, 2.554], [11.021, 5.417, 9.522], [4.555, 6.84, 0.488], [8.764, 0.773, 7.643], [2.851, 9.868, 3.708], [1.676, 5.83, 5.618], [0.775, 8.407, 9.823], [4.29, 6.328, 5.876], [1.299, 6.349, 0.84], [8.59, 2.096, 5.116], [6.587, 0.609, 9.303], [10.882, 7.4, 3.896], [8.979, 3.443, 8.192], [6.447, 2.661, 7.69], [3.936, 4.107, 7.226], [5.45, 8.585, 5.13], [4.813, 0.358, 1.79], [1.368, 3.706, 7.451], [0.346, 2.661, 10.135], [6.686, 5.355, 6.81], [4.902, 3.887, 1.059], [8.556, 9.549, 5.762], [0.5, 9.078, 1.822], [8.573, 9.02, 2.605], [0.122, 0.941, 6.029], [6.749, 8.76, 10.731], [9.328, 7.49, 0.718], [7.364, 6.875, 4.83], [2.262, 6.799, 8.144], [5.378, 2.714, 3.883], [2.961, 7.207, 3.302], [10.156, 10.806, 3.692], [10.144, 1.535, 1.663], [4.073, 9.555, 9.272], [8.266, 4.328, 3.341], [9.218, 10.361, 0.386], [6.146, 7.831, 7.6], [2.125, 0.319, 0.706], [5.104, 5.722, 3.227], [10.899, 3.323, 3.906], [1.538, 3.573, 1.369], [3.422, 9.06, 1.278], [2.863, 9.635, 6.489], [2.48, 4.512, 10.087], [3.545, 1.804, 9.441], [7.689, 0.595, 2.577], [10.096, 4.393, 0.675], [2.679, 1.35, 3.167]], "W": [[9.29, 0.004, 2.174], [3.149, 10.928, 2.101], [1.056, 4.753, 0.115], [1.37, 10.995, 6.82], [7.877, 1.958, 8.562], [9.31, 3.617, 4.579], [5.951, 6.989, 6.043]], "Zn": [[2.875, 2.53, 7.728], [4.739, 8.635, 10.77], [10.881, 6.421, 5.528], [7.401, 7.774, 9.11], [8.935, 5.691, 10.922], [1.748, 8.286, 0.51], [1.728, 1.346, 10.186], [9.322, 0.305, 5.553], [3.932, 1.873, 4.883], [1.488, 8.444, 3.484], [10.11, 8.909, 10.479], [7.422, 8.853, 4.26], [10.873, 3.614, 8.468], [8.621, 5.377, 7.61], [4.056, 3.381, 10.419], [6.026, 1.011, 3.355], [7.017, 5.781, 3.152], [1.565, 2.936, 3.16], [3.086, 8.505, 8.081], [7.752, 10.375, 10.084], [4.713, 0.289, 9.242]]}}, "structure_relaxed_by_dft": {"cubic_cell_side_angstrom": 10.89, "positions_angstrom": {"Ga": [[4.061, 10.0, 5.202], [4.694, 3.831, 2.772], [5.627, 5.327, 0.143], [10.306, 7.513, 2.002], [5.526, 4.225, 7.675], [2.446, 5.057, 6.928], [4.397, 7.405, 2.23], [0.477, 6.815, 8.579], [9.396, 8.759, 6.959], [3.12, 5.712, 4.274], [7.456, 7.855, 1.185], [9.751, 2.443, 0.398]], "O": [[7.716, 5.822, 9.14], [8.706, 8.977, 8.67], [5.152, 4.607, 9.395], [9.388, 4.786, 5.787], [8.314, 1.963, 10.265], [2.659, 1.212, 6.089], [3.213, 3.841, 3.959], [5.133, 0.537, 5.05], [7.133, 5.9, 1.088], [1.182, 0.426, 8.425], [0.228, 9.409, 6.625], [10.047, 6.955, 7.174], [6.132, 8.117, 2.517], [10.713, 5.376, 9.524], [4.48, 6.72, 0.464], [8.673, 0.689, 7.553], [2.9, 9.879, 3.67], [1.612, 5.522, 5.353], [0.846, 8.364, 9.559], [4.136, 6.242, 5.881], [0.81, 6.413, 1.074], [8.297, 2.031, 4.998], [6.46, 0.583, 9.194], [10.811, 7.288, 3.761], [8.874, 3.369, 8.107], [6.38, 2.59, 7.535], [3.942, 3.781, 6.806], [5.241, 8.557, 5.051], [4.989, 0.372, 1.921], [1.381, 3.675, 7.511], [0.386, 2.695, 10.23], [6.547, 5.315, 6.628], [4.894, 3.778, 0.976], [8.346, 9.444, 5.621], [0.359, 9.155, 1.731], [8.685, 8.622, 2.506], [10.885, 1.103, 5.964], [6.648, 8.644, 10.574], [9.228, 7.334, 0.442], [7.236, 6.865, 4.782], [2.198, 6.612, 7.927], [5.717, 2.821, 3.85], [2.867, 7.192, 3.257], [10.37, 10.44, 3.801], [10.112, 1.317, 1.775], [3.85, 9.429, 9.184], [8.183, 4.348, 3.232], [9.162, 10.21, 0.349], [5.996, 7.805, 7.522], [2.278, 0.07, 0.511], [4.956, 5.668, 3.195], [10.711, 3.163, 3.896], [1.487, 3.771, 1.686], [3.493, 8.955, 1.299], [2.743, 9.577, 6.42], [2.325, 4.672, 10.212], [3.472, 1.8, 9.362], [7.839, 0.149, 2.863], [9.842, 4.247, 0.799], [2.623, 1.43, 2.802]], "W": [[9.476, 10.535, 2.266], [3.289, 10.837, 2.073], [0.872, 4.759, 0.361], [1.244, 0.074, 6.69], [7.78, 1.879, 8.464], [9.113, 3.538, 4.499], [5.795, 7.006, 5.947]], "Zn": [[2.77, 2.386, 7.662], [4.678, 8.446, 10.541], [10.754, 6.315, 5.379], [7.291, 7.638, 8.975], [8.782, 5.505, 10.672], [1.761, 8.904, 0.292], [1.674, 1.312, 10.123], [9.14, 0.306, 5.443], [4.311, 2.354, 5.22], [1.431, 8.51, 3.492], [9.981, 8.815, 10.183], [7.383, 8.773, 4.049], [10.73, 3.588, 8.512], [8.449, 5.29, 7.463], [3.826, 3.435, 10.291], [6.266, 1.03, 3.523], [6.9, 5.8, 3.111], [1.602, 2.914, 3.416], [2.876, 8.389, 7.951], [7.642, 10.28, 10.059], [4.602, 0.255, 9.175]]}}, "run_times": ["r²SCAN response to a field in our DFT code, 4 runs (99 to 104 atoms): 30 to 37 s each on one H100."]}